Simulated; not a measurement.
{"subject": "A step of wet etching: the In–O bond of [In(OH)₃–OSi(OH)₃]⁻, attacked in water by HF₂⁻, with 3 further water molecules", "context": "The cluster is a free molecule that stands for one site of a silicate of In, with no lattice to hold it. A metal starts with at most four neighbours here, fewer than it has in many solids, and so may react far more easily than its film. Its levels include its uptake of water, which is taken to be fast, so they aren't like for like with a nonmetal's. It can take up only the case's own few waters, which it shares with any second metal, so it may still have too few. The etchant is met in buffered and dilute HF. Clusters and etchants are crossed systematically, so this needn't be a workable etch, and one step's rate isn't a film's etch rate.", "cluster_smiles": "O[Si](O)(O)[O:2][In-:1]([OH])([OH])[OH]", "etchant_smiles": "[F-:3].F", "numbered_atoms": "1 is the centre, 2 leaves it, and 3 or an atom like it attacks. Protons on N, O, S and halogens are free to move, so the names are of the starting forms.", "total_charge": -2, "method": {"search": "A learned potential (OrbMol-v2), with a correction for the solvent that we fitted to DFT, searched at random for the complexes, intermediates and saddles, with protons passing directly or by way of the other molecules. It kept only paths on which the named etchant breaks the named bond, though a water may bind the centre too, and which leave the cluster's other bonds whole. So an attack by another of the molecules, on another bond or on a capping group may be faster. It also left out structures with a further bridge to a metal, which can be much lower. Most of that search ran on a quicker network that we taught to copy the potential, which then refined the lowest. A second search tried more of the waters on each metal, and other ways of sharing them and their protons, at the minima and saddles of the likelier paths, and a third did so again at those that then seemed to decide the barrier. DFT converged those that seemed clearly lower, and ωB97M-V chose among them. B3LYP-D4 binds each of a metal's ligands about 10 kJ/mol more weakly than ωB97M-V. That, and its liking for H₃O⁺, were then allowed for in choosing those forms, the paths and the side wells. All structures are closed shells, so no path by way of radicals, or of the solid's own electrons and holes, was searched.", "structures_and_vibrations": "B3LYP-D4 in PySCF, in a C-PCM continuum of water with SMD's radii (but at least 2 Å for metals), then converged the lowest candidates, followed each saddle downhill to both its ends by relaxations in short steps, and gave the vibrations, by differences of its forces. Its basis is def2-SVP on H to F, and def2-TZVP on heavier atoms without the main groups' f functions, with diffuse functions on N, chalcogens and halogens. Every structure, vibration and energy here is from DFT or beyond. ", "energies": "Final energies are single points by PySCF, in the def2-TZVPD basis with density fitting, in SMD's continuum of water at 25 °C, with SMD18's radii for Br and I and at least 2 Å for each metal. Elements past Kr have def2's scalar-relativistic core potentials, and there is no other relativity, no spin–orbit coupling and no counterpoise correction. The second continuum is C-PCM, with 1.2 times the van der Waals radii (1.32 Å for H, and at least 2.4 Å for metals) and no surface tensions. The values in a vacuum are on the same structures. There most ions with two or more negative charges don't bind their last electrons, which only the basis holds in. CCSD(T) is a composite estimate of its basis limit in a vacuum, with ωB97M-V's solvation energy added: Hartree–Fock in quadruple zeta, MP2's correlation extrapolated from triple and quadruple zeta (both by PySCF), and Psi4's DLPNO-CCSD(T) less its local MP2 in triple zeta, with its normal cut-offs, but for a tight one on pairs and looser ones on triples. The bases are jun-cc-pV(n+d)Z for H, B to F and Al to Cl, cc-pwCVnZ for the d block, and aug-cc-pwCVnZ less its highest diffuse shell for the heavier p block, with core potentials from Cu on. The d block's outer cores and the heavier p block's d shells are correlated, and other cores are frozen. On 14 small reactions of ours, the local approximation was 0.014 eV (0.6% of their mean size) from canonical CCSD(T) on average, and at most 0.04 eV (3%), and bound every complex a little too weakly.", "charges_and_bond_orders": "Charges, Wiberg's bond orders (both in intrinsic atomic orbitals) and frontier levels are ωB97M-V's in SMD. Atoms are numbered by their lines in that point's own structure, and angles are in degrees.", "free_energies": "A free energy adds to each method's energy the zero-point and thermal terms of a rigid rotor and harmonic oscillator, with Grimme's free-rotor entropy for soft modes, at 1 mol/L. Each state is the lowest arrangement that was found for it, with no symmetry number or entropy of conformers, so values are for one bond. Changes of conformer and of hydrogen bonds, the moves of protons away from an intermediate's centre or within the reactants' and products' complexes, and a metal's uptake of water are all taken to be fast.", "barriers_and_rates": "The barrier is the largest rise in free energy along the path, from the separate reactants, their complex, or any intermediate that is reached before that rise's top. B3LYP-D4, with estimated thermal terms, judges which minima off the path are so reached. But where such a minimum seemed deep enough to raise the barrier, and its way in lay within about 30 kJ/mol of that top, ωB97M-V at 25 °C settles it for all methods. Every method's barrier is along the path that is lowest by ωB97M-V, which needn't be its own lowest. Rates are Eyring's, with no tunnelling or recrossing. The continuum is that of pure water at 25 °C at every temperature, which is a rough stand-in for a hot or concentrated bath, and its own entropy is counted in the energy. Bringing molecules together costs a gas's entropy here, so a barrier from the separate reactants probably grows too fast with temperature, by roughly 15 kJ/mol in 100 K, and these rates give no reliable activation energy."}, "known_errors": "These calculations missed their check against measurements, in every method. On 31 measured rates of molecules in water, ωB97M-V's barriers are 13 kJ/mol (17%) off on average, which is over a hundredfold in rate. It orders 49 of 53 clearly different pairs of molecules' rates rightly, but its differences are about as far off as the measured ones are large. Against 19 etch rates of Si, Ge and their compounds, each taken as one site's barrier, it's 27 kJ/mol (30%) off, and orders only 16 of 21 clear pairs rightly, so it doesn't predict selectivities. Its 22 activation energies are 30 kJ/mol (51%) too low on average. No molecule tested an oxidation, fluoride's attack on Si, or any bond of Si or Ge but Si–O, and nothing tested HfO₂, ZrO₂, a low-k film or any III–V compound but AlN. For metals, ωB97M-V's barriers are 15 kJ/mol (29%) too low on average for eight exchanges on dissolved Al and Ga. Against nine etch rates of metals' oxides they are 44 (54%) too low, and order only 8 of 14 clear pairs rightly. In our own tests, three new searches in place of the one, with an earlier and less thorough way of following them up, moved 102 barriers by 4 kJ/mol (6%) on average, 13 of them by over 10, and by at most 26. Converging and vibrating the structures again in a triple-zeta basis on every atom moved 21 smaller cases' barriers by 1.2 kJ/mol (1.4%) on average, and by at most 4. The forces leave out the grid's response. Adding it, on a finer grid, moved 34 structures' free energies by 0.3 kJ/mol on average (0.4% of a typical barrier), and by at most 3.", "separate_reactants": {"about": "The zero of every level is the cluster alone at 1 mol/L, and the etchant together with its waters at 1 mol/L, each in the continuum. Its metal has taken up no more water there, so the other levels include any that it then binds. The etchant's waters are arranged as in a further search, for forms with fewer hydrogen bonds, whose softer vibrations lower the free energy. ", "cluster": {"centre": "In6", "centre's_charge": 1.62, "centre's_neighbours": [{"atoms": "In6–O5", "group": "O(Si), which leaves", "length_ang": 2.09, "bond_order": 0.47, "charge": -1.09, "hydrogen_bonds_accepted": 0}, {"atoms": "In6–O7", "group": "OH", "length_ang": 2.064, "bond_order": 0.58, "charge": -1.01, "hydrogen_bonds_accepted": 0, "angle_from_the_leaving_atom": 111}, {"atoms": "In6–O8", "group": "OH", "length_ang": 2.096, "bond_order": 0.5, "charge": -0.96, "hydrogen_bonds_accepted": 1, "angle_from_the_leaving_atom": 98}, {"atoms": "In6–O9", "group": "OH", "length_ang": 2.063, "bond_order": 0.58, "charge": -1.01, "hydrogen_bonds_accepted": 0, "angle_from_the_leaving_atom": 105}], "highest_filled_eV": -10.406, "lowest_empty_eV": 0.214}, "etchant_with_its_waters": {"molecules": "HF₂⁻ + 3 H₂O", "highest_filled_eV": -11.33, "imaginary_modes_counted_as_real_per_cm": ["52i"]}}, "mechanism": "binding first: the metal takes a new group, beside its waters or in place of one, and the bond breaks afterwards", "lowest_path_found": [{"point": "the reactants' complex", "molecules": "InSiH₁₁O₉ + 2 F⁻ + H₂O", "free_energy_at_25_C_kJ_per_mol": {"ωB97M-V": -8.3, "PBE0-D3(BJ)": -0.5, "r²SCAN-D4": -25.0, "LC-ωPBE-D3(BJ)": 2.8, "ωB97M-V in C-PCM": -16.2}, "energy_without_thermal_terms_by_ωB97M-V_kJ_per_mol": -114.1, "centre": "In6", "centre's_charge": 1.53, "centre's_neighbours": [{"atoms": "In6–O5", "group": "O(Si), which leaves", "length_ang": 2.105, "bond_order": 0.46, "charge": -1.08, "hydrogen_bonds_accepted": 0}, {"atoms": "In6–O7", "group": "OH", "length_ang": 2.107, "bond_order": 0.53, "charge": -1.03, "hydrogen_bonds_accepted": 0, "angle_from_the_leaving_atom": 91}, {"atoms": "In6–O8", "group": "OH", "length_ang": 2.134, "bond_order": 0.46, "charge": -0.96, "hydrogen_bonds_accepted": 1, "angle_from_the_leaving_atom": 173}, {"atoms": "In6–O9", "group": "OH₂", "length_ang": 2.322, "bond_order": 0.26, "charge": -0.78, "hydrogen_bonds_accepted": 0, "angle_from_the_leaving_atom": 90}, {"atoms": "In6–O13", "group": "OH₂", "length_ang": 2.304, "bond_order": 0.27, "charge": -0.78, "hydrogen_bonds_accepted": 0, "angle_from_the_leaving_atom": 88}, {"atoms": "In6–O14", "group": "OH₂", "length_ang": 2.319, "bond_order": 0.25, "charge": -0.76, "hydrogen_bonds_accepted": 0, "angle_from_the_leaving_atom": 87}]}, {"point": "saddle 1", "what": "Between the two ends of its descents, In6–F10 forms.", "unstable_mode_per_cm": "65i", "that_mode_mostly_changes": ["In6–F10"], "free_energy_at_25_C_kJ_per_mol": {"ωB97M-V": 11.4, "PBE0-D3(BJ)": 15.9, "r²SCAN-D4": -4.2, "LC-ωPBE-D3(BJ)": 19.8, "ωB97M-V in C-PCM": 7.8}, "energy_without_thermal_terms_by_ωB97M-V_kJ_per_mol": -88.7, "centre": "In6", "centre's_charge": 1.55, "centre's_neighbours": [{"atoms": "In6–O5", "group": "O(Si), which leaves", "length_ang": 2.078, "bond_order": 0.49, "charge": -1.08, "hydrogen_bonds_accepted": 0}, {"atoms": "In6–O7", "group": "OH", "length_ang": 2.08, "bond_order": 0.56, "charge": -1.01, "hydrogen_bonds_accepted": 0, "angle_from_the_leaving_atom": 157}, {"atoms": "In6–O8", "group": "OH", "length_ang": 2.09, "bond_order": 0.52, "charge": -0.97, "hydrogen_bonds_accepted": 1, "angle_from_the_leaving_atom": 96}, {"atoms": "In6–O9", "group": "OH₂", "length_ang": 2.248, "bond_order": 0.29, "charge": -0.78, "hydrogen_bonds_accepted": 0, "angle_from_the_leaving_atom": 93}, {"atoms": "In6–F10", "group": "F", "length_ang": 2.949, "bond_order": 0.08, "charge": -0.69, "hydrogen_bonds_accepted": 3, "angle_from_the_leaving_atom": 81}, {"atoms": "In6–O14", "group": "OH₂", "length_ang": 2.322, "bond_order": 0.26, "charge": -0.75, "hydrogen_bonds_accepted": 0, "angle_from_the_leaving_atom": 85}]}, {"point": "intermediate 1", "what": "an intermediate with the bond whole, and a new group other than water on the metal", "molecules": "InSiH₉O₈F⁻ + F⁻ + 2 H₂O", "free_energy_at_25_C_kJ_per_mol": {"ωB97M-V": -13.9, "PBE0-D3(BJ)": -6.3, "r²SCAN-D4": -31.7, "LC-ωPBE-D3(BJ)": -3.4, "ωB97M-V in C-PCM": -29.4}, "energy_without_thermal_terms_by_ωB97M-V_kJ_per_mol": -117.5, "centre": "In6", "centre's_charge": 1.54, "centre's_neighbours": [{"atoms": "In6–O5", "group": "O(Si), which leaves", "length_ang": 2.175, "bond_order": 0.38, "charge": -1.07, "hydrogen_bonds_accepted": 1}, {"atoms": "In6–O7", "group": "OH", "length_ang": 2.138, "bond_order": 0.46, "charge": -0.96, "hydrogen_bonds_accepted": 1, "angle_from_the_leaving_atom": 93}, {"atoms": "In6–O8", "group": "OH", "length_ang": 2.146, "bond_order": 0.44, "charge": -0.96, "hydrogen_bonds_accepted": 1, "angle_from_the_leaving_atom": 93}, {"atoms": "In6–O9", "group": "OH₂", "length_ang": 2.304, "bond_order": 0.27, "charge": -0.76, "hydrogen_bonds_accepted": 0, "angle_from_the_leaving_atom": 89}, {"atoms": "In6–F11", "group": "F", "length_ang": 2.104, "bond_order": 0.4, "charge": -0.75, "hydrogen_bonds_accepted": 0, "angle_from_the_leaving_atom": 172}, {"atoms": "In6–O14", "group": "OH₂", "length_ang": 2.303, "bond_order": 0.26, "charge": -0.76, "hydrogen_bonds_accepted": 0, "angle_from_the_leaving_atom": 88}]}, {"point": "saddle 2", "what": "Between the two ends of its descents, In6–F10 forms.", "unstable_mode_per_cm": "72i", "that_mode_mostly_changes": ["In6–F10"], "free_energy_at_25_C_kJ_per_mol": {"ωB97M-V": -6.4, "PBE0-D3(BJ)": 2.4, "r²SCAN-D4": -19.8, "LC-ωPBE-D3(BJ)": 5.2, "ωB97M-V in C-PCM": -9.8}, "energy_without_thermal_terms_by_ωB97M-V_kJ_per_mol": -104.1, "centre": "In6", "centre's_charge": 1.54, "centre's_neighbours": [{"atoms": "In6–O5", "group": "O(Si), which leaves", "length_ang": 2.115, "bond_order": 0.43, "charge": -1.05, "hydrogen_bonds_accepted": 1}, {"atoms": "In6–O7", "group": "OH", "length_ang": 2.087, "bond_order": 0.54, "charge": -1.02, "hydrogen_bonds_accepted": 0, "angle_from_the_leaving_atom": 102}, {"atoms": "In6–O8", "group": "OH", "length_ang": 2.07, "bond_order": 0.57, "charge": -1.01, "hydrogen_bonds_accepted": 0, "angle_from_the_leaving_atom": 152}, {"atoms": "In6–O9", "group": "OH₂", "length_ang": 2.302, "bond_order": 0.27, "charge": -0.77, "hydrogen_bonds_accepted": 0, "angle_from_the_leaving_atom": 87}, {"atoms": "In6–F10", "group": "F", "length_ang": 2.954, "bond_order": 0.09, "charge": -0.67, "hydrogen_bonds_accepted": 3, "angle_from_the_leaving_atom": 75}, {"atoms": "In6–F11", "group": "F", "length_ang": 2.182, "bond_order": 0.31, "charge": -0.67, "hydrogen_bonds_accepted": 2, "angle_from_the_leaving_atom": 88}]}, {"point": "intermediate 2", "what": "an intermediate with the bond whole, and a new group other than water on the metal", "molecules": "InSiH₇O₇F₂²⁻ + 3 H₂O", "free_energy_at_25_C_kJ_per_mol": {"ωB97M-V": -18.8, "PBE0-D3(BJ)": -7.6, "r²SCAN-D4": -34.6, "LC-ωPBE-D3(BJ)": -6.4, "ωB97M-V in C-PCM": -36.9}, "energy_without_thermal_terms_by_ωB97M-V_kJ_per_mol": -117.6, "centre": "In6", "centre's_charge": 1.55, "centre's_neighbours": [{"atoms": "In6–O5", "group": "O(Si), which leaves", "length_ang": 2.214, "bond_order": 0.34, "charge": -1.05, "hydrogen_bonds_accepted": 2}, {"atoms": "In6–O7", "group": "OH", "length_ang": 2.138, "bond_order": 0.44, "charge": -0.95, "hydrogen_bonds_accepted": 1, "angle_from_the_leaving_atom": 89}, {"atoms": "In6–O8", "group": "OH", "length_ang": 2.15, "bond_order": 0.43, "charge": -0.96, "hydrogen_bonds_accepted": 1, "angle_from_the_leaving_atom": 92}, {"atoms": "In6–O9", "group": "OH₂", "length_ang": 2.341, "bond_order": 0.24, "charge": -0.74, "hydrogen_bonds_accepted": 0, "angle_from_the_leaving_atom": 87}, {"atoms": "In6–F10", "group": "F", "length_ang": 2.13, "bond_order": 0.36, "charge": -0.71, "hydrogen_bonds_accepted": 1, "angle_from_the_leaving_atom": 91}, {"atoms": "In6–F11", "group": "F", "length_ang": 2.113, "bond_order": 0.4, "charge": -0.75, "hydrogen_bonds_accepted": 0, "angle_from_the_leaving_atom": 172}]}, {"point": "saddle 3", "what": "Between the two ends of its descents, In6–O5 breaks, H20 moves from O12 to O5 and H21 moves from O9 to O12.", "unstable_mode_per_cm": "1134i", "that_mode_mostly_changes": ["O12–H21", "O9–H21", "O12–H20", "O5–H20"], "free_energy_at_25_C_kJ_per_mol": {"ωB97M-V": 5.9, "PBE0-D3(BJ)": 7.5, "r²SCAN-D4": -23.6, "LC-ωPBE-D3(BJ)": 12.5, "ωB97M-V in C-PCM": -8.7}, "energy_without_thermal_terms_by_ωB97M-V_kJ_per_mol": -73.7, "centre": "In6", "centre's_charge": 1.55, "centre's_neighbours": [{"atoms": "In6–O5", "group": "OH(Si), which leaves", "length_ang": 2.441, "bond_order": 0.2, "charge": -0.95, "hydrogen_bonds_accepted": 1}, {"atoms": "In6–O7", "group": "OH", "length_ang": 2.14, "bond_order": 0.45, "charge": -0.96, "hydrogen_bonds_accepted": 1, "angle_from_the_leaving_atom": 85}, {"atoms": "In6–O8", "group": "OH", "length_ang": 2.126, "bond_order": 0.47, "charge": -0.95, "hydrogen_bonds_accepted": 1, "angle_from_the_leaving_atom": 86}, {"atoms": "In6–O9", "group": "OH₂", "length_ang": 2.195, "bond_order": 0.36, "charge": -0.84, "hydrogen_bonds_accepted": 0, "angle_from_the_leaving_atom": 84}, {"atoms": "In6–F10", "group": "F", "length_ang": 2.154, "bond_order": 0.34, "charge": -0.67, "hydrogen_bonds_accepted": 2, "angle_from_the_leaving_atom": 89}, {"atoms": "In6–F11", "group": "F", "length_ang": 2.125, "bond_order": 0.38, "charge": -0.7, "hydrogen_bonds_accepted": 1, "angle_from_the_leaving_atom": 176}], "other_changing_bonds": [{"atoms": "O5–H20", "length_ang": 1.153, "bond_order": 0.47}, {"atoms": "O9–H21", "length_ang": 1.203, "bond_order": 0.43}, {"atoms": "O12–H20", "length_ang": 1.275, "bond_order": 0.36}, {"atoms": "O12–H21", "length_ang": 1.219, "bond_order": 0.42}]}, {"point": "the products' complex", "molecules": "InH₃O₃F₂²⁻ + SiH₄O₄ + 3 H₂O", "free_energy_at_25_C_kJ_per_mol": {"ωB97M-V": -11.6, "PBE0-D3(BJ)": -6.9, "r²SCAN-D4": -28.5, "LC-ωPBE-D3(BJ)": -1.9, "ωB97M-V in C-PCM": -20.0}, "energy_without_thermal_terms_by_ωB97M-V_kJ_per_mol": -106.4, "centre": "In6", "centre's_charge": 1.57, "centre's_neighbours": [{"atoms": "In6–O5", "group": "OH(Si), which leaves", "length_ang": 4.362, "bond_order": 0, "charge": -0.93, "hydrogen_bonds_accepted": 1}, {"atoms": "In6–O7", "group": "OH", "length_ang": 2.075, "bond_order": 0.57, "charge": -1.01, "hydrogen_bonds_accepted": 0}, {"atoms": "In6–O8", "group": "OH", "length_ang": 2.105, "bond_order": 0.48, "charge": -0.94, "hydrogen_bonds_accepted": 1}, {"atoms": "In6–O9", "group": "OH", "length_ang": 2.102, "bond_order": 0.48, "charge": -0.94, "hydrogen_bonds_accepted": 1}, {"atoms": "In6–F10", "group": "F", "length_ang": 2.149, "bond_order": 0.34, "charge": -0.71, "hydrogen_bonds_accepted": 1}, {"atoms": "In6–F11", "group": "F", "length_ang": 2.182, "bond_order": 0.31, "charge": -0.67, "hydrogen_bonds_accepted": 2}]}], "barrier": {"at_25_C_kJ_per_mol": {"ωB97M-V": 24.7, "PBE0-D3(BJ)": 16.4, "r²SCAN-D4": 20.8, "LC-ωPBE-D3(BJ)": 19.8, "ωB97M-V in C-PCM": 28.2}, "range_over_the_methods_kJ_per_mol": 11.8, "that_range_as_percent_of_ωB97M-V's_barrier": 48, "by_ωB97M-V_it_runs": "from intermediate 2 to saddle 3", "its_parts_by_ωB97M-V_kJ_per_mol": {"energy_in_a_vacuum": 8.7, "the_continuum": 35.2, "zero_point_energy": -20.4, "thermal_enthalpy": -1.9, "minus_T_times_entropy": 3.1}, "the_same_rise_by_the_structures'_B3LYP-D4_kJ_per_mol": 23.1}, "rates": [{"celsius": 25, "barrier_by_ωB97M-V_kJ_per_mol": 24.7, "log10_of_the_rate_per_second_with_1_mol_per_L_of_etchant": {"ωB97M-V": 8.5, "PBE0-D3(BJ)": 9.9, "r²SCAN-D4": 9.1, "LC-ωPBE-D3(BJ)": 9.3, "ωB97M-V in C-PCM": 7.8}}, {"celsius": 80, "barrier_by_ωB97M-V_kJ_per_mol": 25.9, "log10_of_the_rate_per_second_with_1_mol_per_L_of_etchant": {"ωB97M-V": 9.0, "PBE0-D3(BJ)": 8.4, "r²SCAN-D4": 9.8, "LC-ωPBE-D3(BJ)": 7.8, "ωB97M-V in C-PCM": 8.6}}], "another_path": {"mechanism": "binding first: the metal takes a new group, beside its waters or in place of one, and the bond breaks afterwards", "points": ["the reactants' complex", "saddle 1", "intermediate 1", "saddle 2", "intermediate 2", {"point": "saddle 4", "what": "Between the two ends of its descents, H20 moves from O12 to O5 and H21 moves from O9 to O12.", "unstable_mode_per_cm": "746i", "that_mode_mostly_changes": ["O12–H21", "O9–H21"], "free_energy_at_25_C_kJ_per_mol": {"ωB97M-V": 5.5, "PBE0-D3(BJ)": 7.2, "r²SCAN-D4": -20.9, "LC-ωPBE-D3(BJ)": 11.4, "ωB97M-V in C-PCM": -15.6}, "energy_without_thermal_terms_by_ωB97M-V_kJ_per_mol": -75.4, "centre": "In6", "centre's_charge": 1.56, "centre's_neighbours": [{"atoms": "In6–O5", "group": "OH(Si), which leaves", "length_ang": 2.338, "bond_order": 0.23, "charge": -0.92, "hydrogen_bonds_accepted": 0}, {"atoms": "In6–O7", "group": "OH", "length_ang": 2.135, "bond_order": 0.45, "charge": -0.96, "hydrogen_bonds_accepted": 1, "angle_from_the_leaving_atom": 89}, {"atoms": "In6–O8", "group": "OH", "length_ang": 2.144, "bond_order": 0.43, "charge": -0.95, "hydrogen_bonds_accepted": 1, "angle_from_the_leaving_atom": 87}, {"atoms": "In6–O9", "group": "OH₂", "length_ang": 2.229, "bond_order": 0.34, "charge": -0.83, "hydrogen_bonds_accepted": 0, "angle_from_the_leaving_atom": 83}, {"atoms": "In6–F10", "group": "F", "length_ang": 2.127, "bond_order": 0.36, "charge": -0.7, "hydrogen_bonds_accepted": 1, "angle_from_the_leaving_atom": 84}, {"atoms": "In6–F11", "group": "F", "length_ang": 2.104, "bond_order": 0.41, "charge": -0.75, "hydrogen_bonds_accepted": 0, "angle_from_the_leaving_atom": 173}], "other_changing_bonds": [{"atoms": "O5–H20", "length_ang": 1.049, "bond_order": 0.6}, {"atoms": "O9–H21", "length_ang": 1.168, "bond_order": 0.47}, {"atoms": "O12–H20", "length_ang": 1.464, "bond_order": 0.23}, {"atoms": "O12–H21", "length_ang": 1.262, "bond_order": 0.39}]}, {"point": "intermediate 3", "what": "an intermediate with the bond whole, and a new group other than water on the metal", "molecules": "InSiH₇O₇F₂²⁻ + 3 H₂O", "free_energy_at_25_C_kJ_per_mol": {"ωB97M-V": -1.1, "PBE0-D3(BJ)": 6.1, "r²SCAN-D4": -21.2, "LC-ωPBE-D3(BJ)": 10.2, "ωB97M-V in C-PCM": -19.2}, "energy_without_thermal_terms_by_ωB97M-V_kJ_per_mol": -96.4, "centre": "In6", "centre's_charge": 1.54, "centre's_neighbours": [{"atoms": "In6–O5", "group": "OH(Si), which leaves", "length_ang": 2.474, "bond_order": 0.18, "charge": -0.89, "hydrogen_bonds_accepted": 0}, {"atoms": "In6–O7", "group": "OH", "length_ang": 2.145, "bond_order": 0.43, "charge": -0.94, "hydrogen_bonds_accepted": 1, "angle_from_the_leaving_atom": 85}, {"atoms": "In6–O8", "group": "OH", "length_ang": 2.136, "bond_order": 0.45, "charge": -0.96, "hydrogen_bonds_accepted": 1, "angle_from_the_leaving_atom": 88}, {"atoms": "In6–O9", "group": "OH", "length_ang": 2.134, "bond_order": 0.45, "charge": -0.95, "hydrogen_bonds_accepted": 1, "angle_from_the_leaving_atom": 87}, {"atoms": "In6–F10", "group": "F", "length_ang": 2.14, "bond_order": 0.36, "charge": -0.71, "hydrogen_bonds_accepted": 1, "angle_from_the_leaving_atom": 176}, {"atoms": "In6–F11", "group": "F", "length_ang": 2.143, "bond_order": 0.35, "charge": -0.71, "hydrogen_bonds_accepted": 1, "angle_from_the_leaving_atom": 84}]}, {"point": "saddle 5", "what": "Between the two ends of its descents, In6–O5 breaks.", "unstable_mode_per_cm": "44i", "that_mode_mostly_changes": ["O5–In6"], "free_energy_at_25_C_kJ_per_mol": {"ωB97M-V": 7.8, "PBE0-D3(BJ)": 10.3, "r²SCAN-D4": -11.8, "LC-ωPBE-D3(BJ)": 16.0, "ωB97M-V in C-PCM": -13.8}, "energy_without_thermal_terms_by_ωB97M-V_kJ_per_mol": -88.9, "centre": "In6", "centre's_charge": 1.56, "centre's_neighbours": [{"atoms": "In6–O5", "group": "OH(Si), which leaves", "length_ang": 3.03, "bond_order": 0.07, "charge": -0.9, "hydrogen_bonds_accepted": 1}, {"atoms": "In6–O7", "group": "OH", "length_ang": 2.122, "bond_order": 0.46, "charge": -0.94, "hydrogen_bonds_accepted": 1, "angle_from_the_leaving_atom": 77}, {"atoms": "In6–O8", "group": "OH", "length_ang": 2.137, "bond_order": 0.45, "charge": -0.95, "hydrogen_bonds_accepted": 1, "angle_from_the_leaving_atom": 83}, {"atoms": "In6–O9", "group": "OH", "length_ang": 2.109, "bond_order": 0.48, "charge": -0.95, "hydrogen_bonds_accepted": 1, "angle_from_the_leaving_atom": 79}, {"atoms": "In6–F10", "group": "F", "length_ang": 2.15, "bond_order": 0.35, "charge": -0.7, "hydrogen_bonds_accepted": 1, "angle_from_the_leaving_atom": 88}, {"atoms": "In6–F11", "group": "F", "length_ang": 2.093, "bond_order": 0.41, "charge": -0.74, "hydrogen_bonds_accepted": 0, "angle_from_the_leaving_atom": 178}]}, "the products' complex"], "barrier_at_25_C_kJ_per_mol": {"ωB97M-V": 26.5, "PBE0-D3(BJ)": 17.9, "r²SCAN-D4": 22.9, "LC-ωPBE-D3(BJ)": 22.4, "ωB97M-V in C-PCM": 24.0}}, "ways_into_side_wells": [{"from": "intermediate 1", "to": "an intermediate with the bond whole, and a new group other than water on the metal", "point": "saddle 6", "what": "Between the two ends of its descents, H20 moves from O12 to O5 and H21 moves from O9 to O12.", "unstable_mode_per_cm": "874i", "that_mode_mostly_changes": ["O12–H21", "O9–H21"], "free_energy_at_25_C_kJ_per_mol": {"ωB97M-V": 17.5, "PBE0-D3(BJ)": 16.3, "r²SCAN-D4": -13.0, "LC-ωPBE-D3(BJ)": 22.7, "ωB97M-V in C-PCM": 1.8}, "energy_without_thermal_terms_by_ωB97M-V_kJ_per_mol": -69.8, "centre": "In6", "centre's_charge": 1.56, "centre's_neighbours": [{"atoms": "In6–O5", "group": "OH(Si), which leaves", "length_ang": 2.377, "bond_order": 0.22, "charge": -0.94, "hydrogen_bonds_accepted": 0}, {"atoms": "In6–O7", "group": "OH", "length_ang": 2.139, "bond_order": 0.46, "charge": -0.96, "hydrogen_bonds_accepted": 1, "angle_from_the_leaving_atom": 86}, {"atoms": "In6–O8", "group": "OH", "length_ang": 2.131, "bond_order": 0.46, "charge": -0.95, "hydrogen_bonds_accepted": 1, "angle_from_the_leaving_atom": 85}, {"atoms": "In6–O9", "group": "OH₂", "length_ang": 2.18, "bond_order": 0.39, "charge": -0.85, "hydrogen_bonds_accepted": 0, "angle_from_the_leaving_atom": 84}, {"atoms": "In6–F11", "group": "F", "length_ang": 2.113, "bond_order": 0.38, "charge": -0.69, "hydrogen_bonds_accepted": 1, "angle_from_the_leaving_atom": 176}, {"atoms": "In6–O14", "group": "OH₂", "length_ang": 2.287, "bond_order": 0.28, "charge": -0.76, "hydrogen_bonds_accepted": 0, "angle_from_the_leaving_atom": 85}], "other_changing_bonds": [{"atoms": "O5–H20", "length_ang": 1.081, "bond_order": 0.56}, {"atoms": "O9–H21", "length_ang": 1.178, "bond_order": 0.46}, {"atoms": "O12–H20", "length_ang": 1.398, "bond_order": 0.28}, {"atoms": "O12–H21", "length_ang": 1.252, "bond_order": 0.4}]}, {"from": "an intermediate with the bond whole, and a new group other than water on the metal", "to": "intermediate 3", "point": "saddle 7", "what": "Between the two ends of its descents, In6–F10 forms.", "unstable_mode_per_cm": "84i", "that_mode_mostly_changes": ["In6–F10"], "free_energy_at_25_C_kJ_per_mol": {"ωB97M-V": 26.3, "PBE0-D3(BJ)": 30.7, "r²SCAN-D4": 8.2, "LC-ωPBE-D3(BJ)": 36.7, "ωB97M-V in C-PCM": 14.4}, "energy_without_thermal_terms_by_ωB97M-V_kJ_per_mol": -72.6, "centre": "In6", "centre's_charge": 1.54, "centre's_neighbours": [{"atoms": "In6–O5", "group": "OH(Si), which leaves", "length_ang": 2.429, "bond_order": 0.19, "charge": -0.89, "hydrogen_bonds_accepted": 0}, {"atoms": "In6–O7", "group": "OH", "length_ang": 2.069, "bond_order": 0.57, "charge": -1.01, "hydrogen_bonds_accepted": 0, "angle_from_the_leaving_atom": 82}, {"atoms": "In6–O8", "group": "OH", "length_ang": 2.088, "bond_order": 0.5, "charge": -0.95, "hydrogen_bonds_accepted": 1, "angle_from_the_leaving_atom": 88}, {"atoms": "In6–O9", "group": "OH", "length_ang": 2.108, "bond_order": 0.49, "charge": -0.96, "hydrogen_bonds_accepted": 1, "angle_from_the_leaving_atom": 85}, {"atoms": "In6–F10", "group": "F", "length_ang": 2.894, "bond_order": 0.09, "charge": -0.7, "hydrogen_bonds_accepted": 3, "angle_from_the_leaving_atom": 84}, {"atoms": "In6–F11", "group": "F", "length_ang": 2.134, "bond_order": 0.36, "charge": -0.71, "hydrogen_bonds_accepted": 1, "angle_from_the_leaving_atom": 175}]}], "net_reaction": {"about": "That bond's reaction with the neutral reagent, between separate molecules in the continuum with no explicit water, each at 1 mol/L but for water, which is pure. Against eight measured equilibria, ωB97M-V's net reactions are 28 kJ/mol (109%) too favourable for the four in which HF replaces a borate's OH, and 6 (47%) off on average for the rest. Against the NBS tables (Wagman et al., J. Phys. Chem. Ref. Data 11, Suppl. 2, 1982), ωB97M-V in SMD hydrates a lone HF 14 kJ/mol (43%) too weakly, and a water 4 kJ/mol (16%) too strongly, which by itself makes the side with HF too high.", "smiles": "F + O[Si](O)(O)[O][In-]([OH])([OH])[OH] >> O[Si](O)(O)O + [OH][In-]([OH])([OH])[F]", "free_energy_at_25_C_kJ_per_mol": {"ωB97M-V": -29.1, "PBE0-D3(BJ)": -26.5, "r²SCAN-D4": -28.4, "LC-ωPBE-D3(BJ)": -30.5, "CCSD(T)": -24.5, "ωB97M-V in C-PCM": -27.0}, "energy_without_thermal_terms_by_ωB97M-V_kJ_per_mol": -12.7}, "other_saddles_or_held_points": {"about": "These are the structures' own B3LYP-D4 energies, with no thermal terms, above the reactants' complex. None is on the paths above.", "list": [{"between": ["the products' complex", "an intermediate with the bond whole, and a new group other than water on the metal"], "is_a_saddle": true, "energy_kJ_per_mol": 27.0, "changing_bonds_ang": ["O–In 2.85"]}, {"between": ["the products' complex", "intermediate 1"], "is_a_saddle": true, "energy_kJ_per_mol": 37.4, "changing_bonds_ang": ["O–In 2.85"]}]}, "starts_in_the_search": 10136, "doubts": ["With a charge of -2, the continuum's errors are likely to be much larger than usual."], "series": ["[M(OH)₃–OSi(OH)₃]⁻, in which what changes is the element M", "[In(OH)₃–OSi(OH)₃]⁻ with each etchant"], "structures_ang": {"the separate cluster": ["O 1.597 2.347 1.459", "Si 1.015 1.554 0.130", "O -0.502 2.087 -0.221", "O 2.081 2.113 -1.004", "O 1.033 -0.043 0.291", "In -0.517 -1.424 0.043", "O -0.209 -2.607 -1.619", "O -2.069 -0.060 -0.303", "O -0.639 -2.397 1.858", "H 1.148 2.174 2.299", "H -1.187 1.357 -0.302", "H 1.945 1.813 -1.915", "H 0.020 -3.505 -1.333", "H -2.497 -0.241 -1.154", "H -1.220 -3.168 1.772"], "the reactants' complex": ["O -1.477 0.300 2.847", "Si -2.350 0.112 1.459", "O -2.826 -1.453 1.270", "O -3.805 0.863 1.745", "O -1.590 0.706 0.185", "In 0.120 0.415 -1.008", "O -0.480 1.971 -2.296", "O 1.904 -0.077 -2.070", "O 0.807 -1.315 0.380", "F -1.185 -2.926 -0.080", "F 1.076 0.081 2.548", "O 3.721 1.252 -0.713", "O 1.311 1.654 0.526", "O -1.047 -1.307 -2.033", "H -0.484 0.227 2.763", "H -2.215 -2.049 0.751", "H -3.761 1.793 2.009", "H 0.201 2.099 -2.973", "H 1.842 0.294 -2.963", "H 0.102 -2.016 0.372", "H 0.899 -0.945 1.301", "H 4.285 0.614 -0.250", "H 3.106 0.696 -1.290", "H 2.255 1.619 0.231", "H 1.274 1.130 1.384", "H -0.537 -1.700 -2.759", "H -1.148 -2.036 -1.337"], "saddle 1": ["O -0.356 -0.303 3.084", "Si -1.308 0.051 1.787", "O -2.044 -1.295 1.194", "O -2.577 0.928 2.395", "O -0.491 0.838 0.653", "In 0.707 0.445 -0.999", "O 1.254 -0.420 -2.810", "O 2.082 1.974 -0.623", "O 1.585 -1.402 -0.065", "F -0.781 -2.098 -0.886", "F 2.007 -1.032 2.385", "O -2.287 -0.916 -2.620", "O 3.070 1.380 1.870", "O -1.036 1.384 -2.212", "H 0.577 -0.588 2.857", "H -1.598 -1.669 0.379", "H -2.353 1.666 2.980", "H 0.928 0.137 -3.531", "H 2.780 1.954 -1.295", "H 0.794 -1.977 -0.213", "H 1.740 -1.308 0.935", "H -3.195 -0.957 -2.284", "H -1.736 -1.430 -1.960", "H 2.737 1.600 0.963", "H 2.688 0.493 2.070", "H -1.571 1.954 -1.635", "H -1.617 0.591 -2.419"], "intermediate 1": ["O -1.401 0.151 2.793", "Si -0.439 -1.018 2.146", "O -1.302 -2.370 1.782", "O 0.558 -1.571 3.353", "O 0.359 -0.448 0.867", "In -0.217 1.201 -0.429", "O 1.632 2.237 -0.149", "O -1.487 2.085 1.058", "O 0.645 0.034 -2.219", "F -1.888 -2.522 -0.742", "F -0.795 2.587 -1.901", "O 0.749 -2.364 -1.000", "O 3.026 1.358 -2.192", "O -2.070 -0.026 -1.030", "H -1.483 0.967 2.196", "H -1.573 -2.465 0.825", "H 1.054 -0.896 3.838", "H 2.040 1.919 0.671", "H -1.092 2.912 1.372", "H 0.769 -1.739 -0.228", "H 0.763 -0.911 -1.930", "H 1.553 0.399 -2.371", "H -0.216 -2.577 -1.036", "H 3.099 2.071 -2.844", "H 2.569 1.773 -1.390", "H -2.845 0.251 -0.518", "H -2.010 -1.037 -0.920"], "saddle 2": ["O 1.137 -1.373 -1.918", "Si 2.050 -0.601 -0.794", "O 3.336 -0.046 -1.665", "O 2.638 -1.643 0.345", "O 1.207 0.572 -0.071", "In -0.337 0.387 1.363", "O 0.266 1.723 2.849", "O -2.189 -0.317 1.963", "O -1.474 2.008 0.188", "F -1.198 -1.333 -0.879", "F 0.686 -1.389 2.112", "O 0.762 2.992 -1.076", "O -0.934 -3.231 0.939", "O -2.801 0.519 -1.606", "H 0.180 -1.408 -1.622", "H 4.090 0.305 -1.169", "H 2.028 -1.681 1.124", "H 1.178 2.000 2.674", "H -2.189 -1.282 1.870", "H -2.042 1.545 -0.490", "H -0.804 2.517 -0.331", "H 0.710 2.944 -2.042", "H 1.047 2.082 -0.783", "H -0.312 -2.716 1.496", "H -1.109 -2.594 0.202", "H -3.699 0.286 -1.327", "H -2.228 -0.265 -1.351"], "intermediate 2": ["O 2.709 2.003 0.594", "Si 1.290 1.608 -0.168", "O 1.540 1.658 -1.791", "O 0.303 2.829 0.326", "O 0.722 0.162 0.266", "In -0.347 -1.279 -1.031", "O -1.945 0.131 -1.209", "O 0.696 -0.592 -2.780", "O -1.380 -2.063 0.918", "F 1.082 -2.793 -0.582", "F -1.487 -2.752 -2.029", "O -0.902 0.130 2.395", "O -2.236 1.895 0.649", "O 2.393 -1.663 1.448", "H 3.500 1.524 0.306", "H 1.258 0.802 -2.263", "H -0.652 2.588 0.437", "H -2.752 -0.324 -1.487", "H 1.438 -1.183 -2.974", "H -0.192 0.198 1.698", "H -1.301 -1.334 1.595", "H -0.893 -2.817 1.287", "H -1.567 0.766 2.063", "H -2.204 1.198 -0.097", "H -3.010 2.450 0.475", "H 1.887 -0.857 1.191", "H 2.051 -2.283 0.763"], "saddle 3": ["O 1.498 3.433 1.175", "Si 0.771 2.418 0.108", "O 1.703 2.273 -1.230", "O -0.686 3.102 -0.186", "O 0.541 0.899 0.681", "In -0.609 -0.606 -0.859", "O -1.926 1.045 -1.208", "O 0.758 0.094 -2.328", "O -1.754 -1.180 0.925", "F 0.758 -2.178 -0.309", "F -1.696 -1.967 -2.075", "O -0.792 0.271 2.595", "O 2.671 -0.877 1.023", "O -0.821 -4.267 -1.008", "H 2.429 3.274 1.389", "H 1.446 1.442 -1.752", "H -1.299 2.399 -0.587", "H -2.778 0.858 -0.787", "H 1.445 -0.575 -2.463", "H -0.058 0.702 1.646", "H -1.346 -0.502 1.831", "H -1.592 -2.109 1.149", "H -1.430 0.961 2.829", "H 2.081 -0.094 1.018", "H 2.104 -1.521 0.543", "H -1.311 -3.570 -1.502", "H -0.105 -3.722 -0.618"], "the products' complex": ["O -1.054 1.826 -1.055", "Si 0.571 1.854 -1.048", "O 0.964 3.151 -1.978", "O 1.243 0.520 -1.709", "O 1.142 2.034 0.485", "In -0.816 -1.863 0.396", "O -1.378 -3.526 1.502", "O -2.152 -0.303 -0.063", "O 1.169 -1.583 -0.241", "F -1.246 -2.778 -1.501", "F -0.404 -0.830 2.273", "O -0.738 1.778 2.385", "O 2.205 -0.097 2.112", "O -0.492 -1.056 -3.401", "H -1.501 0.994 -0.671", "H 1.902 3.366 -2.087", "H 1.254 -0.326 -1.123", "H -1.631 -4.235 0.892", "H -2.752 -0.623 -0.753", "H 0.455 2.059 1.207", "H 1.718 -1.323 0.520", "H -0.678 0.787 2.398", "H -0.448 2.061 3.265", "H 2.059 0.658 1.508", "H 1.288 -0.388 2.314", "H -0.783 -1.706 -2.716", "H 0.105 -0.453 -2.914"], "saddle 4": ["O 2.541 2.102 0.799", "Si 1.178 1.791 -0.066", "O 1.487 1.732 -1.660", "O 0.190 3.015 0.373", "O 0.514 0.340 0.324", "In -0.511 -1.290 -1.004", "O -2.260 -0.068 -1.090", "O 0.383 -0.322 -2.696", "O -1.181 -2.087 0.967", "F 1.305 -2.357 -0.710", "F -1.351 -2.924 -2.029", "O 0.087 -0.739 2.527", "O -2.281 2.466 -0.481", "O 2.341 -2.197 1.749", "H 3.322 1.563 0.607", "H 1.061 0.931 -2.150", "H -0.754 2.890 0.071", "H -2.980 -0.502 -0.611", "H -0.318 -0.040 -3.302", "H 0.368 0.033 1.316", "H -0.624 -1.484 1.798", "H -0.920 -3.014 1.069", "H -0.457 -0.285 3.186", "H -2.277 1.478 -0.724", "H -2.498 2.930 -1.303", "H 1.642 -1.690 2.212", "H 1.991 -2.271 0.828"], "intermediate 3": ["O 0.717 3.775 0.087", "Si 1.121 2.204 -0.188", "O 2.501 2.018 0.659", "O 1.234 1.931 -1.780", "O -0.026 1.148 0.375", "In -0.558 -1.060 -0.604", "O -0.038 -0.147 -2.474", "O 1.480 -1.601 -0.259", "O -1.037 -1.691 1.377", "F -1.136 -2.908 -1.515", "F -2.527 -0.236 -0.795", "O -0.004 0.164 2.836", "O 2.590 -0.395 1.791", "O -3.607 -2.196 -2.267", "H 0.046 4.168 -0.490", "H 2.634 1.122 1.087", "H 0.725 1.097 -2.130", "H -0.849 0.106 -2.940", "H 1.999 -1.386 -1.048", "H -0.044 0.962 1.357", "H -2.000 -1.738 1.470", "H -0.480 -0.615 2.378", "H -0.573 0.455 3.563", "H 1.827 -0.250 2.385", "H 2.186 -0.895 1.009", "H -3.427 -1.367 -1.766", "H -2.754 -2.665 -2.118"], "saddle 5": ["O -0.399 2.861 -0.291", "Si 0.940 1.930 -0.336", "O 2.114 2.962 0.187", "O 1.348 1.370 -1.804", "O 0.767 0.622 0.644", "In -0.286 -1.918 -0.628", "O 1.009 -1.143 -2.120", "O -1.862 -0.632 -1.284", "O -1.176 -2.045 1.280", "F 1.421 -2.949 0.176", "F -0.983 -3.661 -1.553", "O -1.287 0.380 2.296", "O -2.622 1.417 0.070", "O 2.864 -1.078 1.375", "H -1.276 2.400 -0.196", "H 3.033 2.696 0.038", "H 1.222 0.361 -1.958", "H 1.872 -1.576 -2.031", "H -1.654 -0.319 -2.177", "H 0.049 0.621 1.343", "H -0.626 -2.618 1.833", "H -1.296 -0.578 1.984", "H -1.927 0.820 1.699", "H -2.377 0.594 -0.490", "H -3.501 1.703 -0.218", "H 2.214 -0.365 1.203", "H 2.419 -1.855 0.957"], "saddle 6": ["O 1.650 3.439 1.874", "Si 0.890 2.635 0.665", "O 1.693 2.850 -0.741", "O -0.633 3.230 0.666", "O 0.810 1.005 0.893", "In -0.377 -0.213 -0.768", "O -1.895 1.278 -0.548", "O 0.862 0.822 -2.158", "O -1.166 -1.332 0.929", "F 0.259 -3.588 0.618", "F -1.369 -1.421 -2.190", "O -0.257 -0.113 2.814", "O -1.246 -4.030 -1.536", "O 1.344 -1.711 -0.614", "H 2.611 3.351 1.953", "H 1.447 2.119 -1.403", "H -1.247 2.571 0.201", "H -2.208 1.548 -1.424", "H 0.319 1.122 -2.903", "H 0.386 0.610 1.805", "H -0.787 -0.788 1.902", "H -0.747 -2.228 0.927", "H -0.949 0.438 3.209", "H -0.695 -3.956 -0.718", "H -1.330 -3.094 -1.830", "H 1.648 -2.002 -1.488", "H 0.989 -2.541 -0.134"], "saddle 7": ["O 0.652 2.881 0.691", "Si 1.669 1.638 0.403", "O 3.042 2.066 1.195", "O 2.036 1.364 -1.147", "O 0.996 0.252 1.015", "In -0.275 -1.467 -0.139", "O 1.621 -2.231 -0.456", "O -1.599 0.026 -0.752", "O -0.962 -2.008 1.779", "F 0.459 0.019 -2.512", "F -1.231 -3.006 -1.265", "O -0.327 -2.218 -3.690", "O -1.849 1.947 0.970", "O -0.755 0.335 3.001", "H -0.313 2.651 0.779", "H 3.843 1.555 1.011", "H 1.399 0.816 -1.732", "H 1.555 -2.933 -1.121", "H -1.145 0.346 -1.555", "H 0.463 0.355 1.861", "H -1.825 -2.442 1.707", "H 0.010 -1.356 -3.339", "H -0.711 -2.632 -2.884", "H -1.810 1.210 0.267", "H -2.641 2.470 0.783", "H -0.977 -0.577 2.651", "H -1.324 0.940 2.479"]}, "run_times": ["search by a learned potential (OrbMol-v2) plus a model of solvation (27 atoms): 925 s on 32 vCPUs (AMD EPYC).", "convergence of saddles, with the descents to their ends, by B3LYP-D4 in C-PCM water, in PySCF, 11 runs (27 atoms): 378 to 854 s each on 16 vCPUs (AMD EPYC, Intel Xeon).", "relaxation of the lowest candidates by B3LYP-D4 in C-PCM water, in PySCF, 9 runs (27 atoms): 224 to 805 s each on 16 vCPUs (AMD EPYC, Intel Xeon).", "search by a learned potential (OrbMol-v2) plus a model of solvation, 5 runs (12 to 27 atoms): 138 to 2,858 s each on 16 vCPUs (AMD EPYC, Intel Xeon).", "vibrations by B3LYP-D4 in C-PCM water, in PySCF, 14 runs (27 atoms): 538 to 1,286 s each on 32 vCPUs (AMD EPYC, Intel Xeon).", "def2-TZVPD single points in PySCF, in four functionals in SMD water, and in ωB97M-V also in C-PCM and a vacuum, 20 runs (27 atoms): 648 to 1,085 s each on 8 vCPUs (AMD EPYC, Intel Xeon).", "relaxation of the lowest candidates by B3LYP-D4 in C-PCM water, in PySCF (15 atoms): 249 s on 8 vCPUs (AMD EPYC).", "vibrations by B3LYP-D4 in C-PCM water, in PySCF (15 atoms): 254 s on 16 vCPUs (AMD EPYC).", "relaxation of the lowest candidates by B3LYP-D4 in C-PCM water, in PySCF, 7 runs (2 to 12 atoms): 12 to 167 s each on 4 vCPUs (AMD EPYC, Intel Xeon).", "vibrations by B3LYP-D4 in C-PCM water, in PySCF, 6 runs (2 to 12 atoms): 7 to 189 s each on 4 vCPUs (AMD EPYC, Intel Xeon).", "def2-TZVPD single points in PySCF, in four functionals in SMD water, and in ωB97M-V also in C-PCM and a vacuum, 6 runs (2 to 15 atoms): 11 to 323 s each on 4 vCPUs (AMD EPYC, Intel Xeon).", "search by a learned potential (OrbMol-v2) plus a model of solvation, 3 runs (2 to 9 atoms): 11 to 211 s each on 4 vCPUs (AMD EPYC, Intel Xeon)."]}